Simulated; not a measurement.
{"formula": "LiB3O5", "space_group": "Pna2_1", "property": "infrared spectrum", "method": {"name": "r²SCAN, from the harmonic vibrations at Γ and the Born charges", "program": "dft", "known_error": "In our tests of r²SCAN on 200 measured infrared and Raman lines of 41 crystals, half of the frequencies were within 1.6% and nine in ten within 7%, soft ones worst, but no intensity was compared with a measurement."}, "notes": ["By symmetry, the optical modes are 27A2, seen in Raman spectra alone; and 26A1 + 26B1 + 26B2, seen in both Raman and infrared spectra.", "Only a few kinds of bond are examined in naming a mode's motion, so it may also stretch others.", "The lines are at their harmonic, transverse frequencies. Stability away from Γ wasn't calculated. Intensities are areas, averaged over directions and for a mole of the formula as it's written. A relative one has the largest as 100, and is null where symmetry forbids the line. Brackets give the direction of the field that is absorbed. Only the main shares of the kinetic energy are given.", "The remaining notes are on the crystal's structure and ground state.", "The gap in r²SCAN is typically 20 to 30% too narrow, by our tests."], "structure": {"cell": {"a": 8.383, "b": 7.346, "c": 5.188}, "sites": [["Li", "4a", 0.0826, 0.0685, 0], ["B", "4a", 0.0093, 0.6647, 0.1368], ["B", "4a", 0.1575, 0.7486, 0.7591], ["B", "4a", 0.195, 0.4422, 0.9407], ["O", "4a", 0.0589, 0.7986, 0.963], ["O", "4a", 0.0854, 0.5033, 0.1412], ["O", "4a", 0.1164, 0.2941, 0.7934], ["O", "4a", 0.1601, 0.8733, 0.5637], ["O", "4a", 0.2405, 0.5901, 0.7596]], "relaxed_in": "r²SCAN", "starting_structure": "a measured one from the Crystallography Open Database"}, "values": {"infrared_active_lines": 78, "strongest_line_cm-1": 1253, "its_intensity_km_per_mol": 947, "total_intensity_km_per_mol": 7659, "highest_polar_longitudinal_frequency_cm-1": 1568, "lines": [{"frequency_cm-1": 114, "symmetry": "B1 (∥ a)", "relative_intensity": 0, "raman_active": true, "kinetic_energy": "O 76%, B 22%"}, {"frequency_cm-1": 120, "symmetry": "A2", "relative_intensity": null, "raman_active": true, "kinetic_energy": "O 79%, B 17%"}, {"frequency_cm-1": 141, "symmetry": "A1 (∥ c)", "relative_intensity": 0, "raman_active": true, "kinetic_energy": "O 77%, B 21%"}, {"frequency_cm-1": 156, "symmetry": "B2 (∥ b)", "relative_intensity": 0, "raman_active": true, "kinetic_energy": "O 84%"}, {"frequency_cm-1": 168, "symmetry": "A1 (∥ c)", "relative_intensity": 0, "raman_active": true, "kinetic_energy": "O 80%"}, {"frequency_cm-1": 178, "symmetry": "B2 (∥ b)", "relative_intensity": 0, "raman_active": true, "kinetic_energy": "O 75%, B 24%"}, {"frequency_cm-1": 180, "symmetry": "B1 (∥ a)", "relative_intensity": 0, "raman_active": true, "kinetic_energy": "O 75%, B 22%"}, {"frequency_cm-1": 182, "symmetry": "A2", "relative_intensity": null, "raman_active": true, "kinetic_energy": "O 91%"}, {"frequency_cm-1": 186, "symmetry": "B2 (∥ b)", "relative_intensity": 0, "raman_active": true, "kinetic_energy": "O 85%"}, {"frequency_cm-1": 192, "symmetry": "A1 (∥ c)", "relative_intensity": 3, "raman_active": true, "kinetic_energy": "O 60%, Li 30%"}, {"frequency_cm-1": 193, "symmetry": "A2", "relative_intensity": null, "raman_active": true, "kinetic_energy": "Li 51%, O 42%"}, {"frequency_cm-1": 219, "symmetry": "A2", "relative_intensity": null, "raman_active": true, "kinetic_energy": "O 46%, Li 38%, B 16%"}, {"frequency_cm-1": 220, "symmetry": "A1 (∥ c)", "relative_intensity": 8, "raman_active": true, "kinetic_energy": "Li 52%, O 38%"}, {"frequency_cm-1": 225, "symmetry": "A1 (∥ c)", "relative_intensity": 0, "raman_active": true, "kinetic_energy": "O 76%, B 17%"}, {"frequency_cm-1": 236, "symmetry": "B1 (∥ a)", "relative_intensity": 1, "raman_active": true, "kinetic_energy": "O 72%, Li 25%"}, {"frequency_cm-1": 243, "symmetry": "B1 (∥ a)", "relative_intensity": 2, "raman_active": true, "kinetic_energy": "O 83%"}, {"frequency_cm-1": 245, "symmetry": "B2 (∥ b)", "relative_intensity": 0, "raman_active": true, "kinetic_energy": "O 77%, Li 17%"}, {"frequency_cm-1": 260, "symmetry": "A2", "relative_intensity": null, "raman_active": true, "kinetic_energy": "O 73%, B 21%"}, {"frequency_cm-1": 271, "symmetry": "B2 (∥ b)", "relative_intensity": 1, "raman_active": true, "kinetic_energy": "Li 66%, O 30%"}, {"frequency_cm-1": 275, "symmetry": "B1 (∥ a)", "relative_intensity": 13, "raman_active": true, "kinetic_energy": "Li 58%, O 37%"}, {"frequency_cm-1": 301, "symmetry": "A2", "relative_intensity": null, "raman_active": true, "kinetic_energy": "Li 45%, O 43%"}, {"frequency_cm-1": 321, "symmetry": "A1 (∥ c)", "relative_intensity": 3, "raman_active": true, "kinetic_energy": "Li 71%, O 26%"}, {"frequency_cm-1": 325, "symmetry": "B2 (∥ b)", "relative_intensity": 0, "raman_active": true, "kinetic_energy": "Li 49%, O 37%"}, {"frequency_cm-1": 327, "symmetry": "A2", "relative_intensity": null, "raman_active": true, "kinetic_energy": "O 80%, B 18%"}, {"frequency_cm-1": 335, "symmetry": "B1 (∥ a)", "relative_intensity": 0, "raman_active": true, "kinetic_energy": "O 68%, Li 21%"}, {"frequency_cm-1": 341, "symmetry": "B2 (∥ b)", "relative_intensity": 2, "raman_active": true, "kinetic_energy": "O 78%, Li 16%"}, {"frequency_cm-1": 346, "symmetry": "A1 (∥ c)", "relative_intensity": 2, "raman_active": true, "kinetic_energy": "O 71%"}, {"frequency_cm-1": 351, "symmetry": "A2", "relative_intensity": null, "raman_active": true, "kinetic_energy": "Li 52%, O 41%"}, {"frequency_cm-1": 366, "symmetry": "B1 (∥ a)", "relative_intensity": 3, "raman_active": true, "kinetic_energy": "Li 50%, O 38%"}, {"frequency_cm-1": 394, "symmetry": "B1 (∥ a)", "relative_intensity": 3, "raman_active": true, "kinetic_energy": "O 56%, Li 25%, B 18%"}, {"frequency_cm-1": 395, "symmetry": "B2 (∥ b)", "relative_intensity": 3, "raman_active": true, "kinetic_energy": "O 44%, Li 39%, B 16%"}, {"frequency_cm-1": 401, "symmetry": "A1 (∥ c)", "relative_intensity": 1, "raman_active": true, "kinetic_energy": "O 47%, Li 43%"}, {"frequency_cm-1": 404, "symmetry": "A2", "relative_intensity": null, "raman_active": true, "kinetic_energy": "O 78%"}, {"frequency_cm-1": 426, "symmetry": "A2", "relative_intensity": null, "raman_active": true, "kinetic_energy": "Li 79%, O 19%"}, {"frequency_cm-1": 428, "symmetry": "A1 (∥ c)", "relative_intensity": 0, "raman_active": true, "kinetic_energy": "O 47%, Li 45%"}, {"frequency_cm-1": 443, "symmetry": "B1 (∥ a)", "relative_intensity": 0, "raman_active": true, "kinetic_energy": "Li 76%, O 20%"}, {"frequency_cm-1": 444, "symmetry": "A2", "relative_intensity": null, "raman_active": true, "kinetic_energy": "O 81%, B 17%"}, {"frequency_cm-1": 445, "symmetry": "B2 (∥ b)", "relative_intensity": 3, "raman_active": true, "kinetic_energy": "O 58%, Li 29%"}, {"frequency_cm-1": 447, "symmetry": "A1 (∥ c)", "relative_intensity": 1, "raman_active": true, "kinetic_energy": "O 85%"}, {"frequency_cm-1": 453, "symmetry": "B2 (∥ b)", "relative_intensity": 18, "raman_active": true, "kinetic_energy": "Li 65%, O 31%"}, {"frequency_cm-1": 466, "symmetry": "B1 (∥ a)", "relative_intensity": 2, "raman_active": true, "kinetic_energy": "O 84%"}, {"frequency_cm-1": 476, "symmetry": "B2 (∥ b)", "relative_intensity": 0, "raman_active": true, "kinetic_energy": "O 86%"}, {"frequency_cm-1": 488, "symmetry": "A1 (∥ c)", "relative_intensity": 1, "raman_active": true, "kinetic_energy": "O 73%, B 20%"}, {"frequency_cm-1": 506, "symmetry": "A2", "relative_intensity": null, "raman_active": true, "kinetic_energy": "O 75%, B 24%"}, {"frequency_cm-1": 508, "symmetry": "B1 (∥ a)", "relative_intensity": 0, "raman_active": true, "kinetic_energy": "O 76%, B 23%"}, {"frequency_cm-1": 537, "symmetry": "B1 (∥ a)", "relative_intensity": 2, "raman_active": true, "kinetic_energy": "O 80%"}, {"frequency_cm-1": 553, "symmetry": "B2 (∥ b)", "relative_intensity": 0, "raman_active": true, "kinetic_energy": "O 60%, B 40%"}, {"frequency_cm-1": 554, "symmetry": "A1 (∥ c)", "relative_intensity": 0, "raman_active": true, "kinetic_energy": "O 72%, B 24%"}, {"frequency_cm-1": 557, "symmetry": "A2", "relative_intensity": null, "raman_active": true, "kinetic_energy": "O 79%, B 18%"}, {"frequency_cm-1": 576, "symmetry": "B2 (∥ b)", "relative_intensity": 4, "raman_active": true, "kinetic_energy": "O 69%, B 28%"}, {"frequency_cm-1": 599, "symmetry": "A2", "relative_intensity": null, "raman_active": true, "kinetic_energy": "O 55%, B 44%"}, {"frequency_cm-1": 607, "symmetry": "A1 (∥ c)", "relative_intensity": 0, "raman_active": true, "kinetic_energy": "O 77%, B 22%"}, {"frequency_cm-1": 615, "symmetry": "B1 (∥ a)", "relative_intensity": 0, "raman_active": true, "kinetic_energy": "O 63%, B 35%"}, {"frequency_cm-1": 640, "symmetry": "A2", "relative_intensity": null, "raman_active": true, "kinetic_energy": "O 53%, B 46%"}, {"frequency_cm-1": 646, "symmetry": "A1 (∥ c)", "relative_intensity": 6, "raman_active": true, "kinetic_energy": "B 52%, O 47%"}, {"frequency_cm-1": 668, "symmetry": "A1 (∥ c)", "relative_intensity": 1, "raman_active": true, "kinetic_energy": "B 74%, O 26%"}, {"frequency_cm-1": 670, "symmetry": "B1 (∥ a)", "relative_intensity": 7, "raman_active": true, "kinetic_energy": "B 69%, O 31%"}, {"frequency_cm-1": 674, "symmetry": "B2 (∥ b)", "relative_intensity": 0, "raman_active": true, "kinetic_energy": "B 65%, O 35%"}, {"frequency_cm-1": 679, "symmetry": "A2", "relative_intensity": null, "raman_active": true, "kinetic_energy": "B 59%, O 40%"}, {"frequency_cm-1": 682, "symmetry": "B1 (∥ a)", "relative_intensity": 4, "raman_active": true, "kinetic_energy": "B 71%, O 29%"}, {"frequency_cm-1": 701, "symmetry": "A2", "relative_intensity": null, "raman_active": true, "kinetic_energy": "B 51%, O 48%"}, {"frequency_cm-1": 704, "symmetry": "B2 (∥ b)", "relative_intensity": 0, "raman_active": true, "kinetic_energy": "B 50%, O 49%"}, {"frequency_cm-1": 731, "symmetry": "A1 (∥ c)", "relative_intensity": 11, "raman_active": true, "kinetic_energy": "O 57%, B 42%"}, {"frequency_cm-1": 740, "symmetry": "B2 (∥ b)", "relative_intensity": 0, "raman_active": true, "kinetic_energy": "O 66%, B 33%"}, {"frequency_cm-1": 764, "symmetry": "A1 (∥ c)", "relative_intensity": 0, "raman_active": true, "kinetic_energy": "O 91%"}, {"frequency_cm-1": 765, "symmetry": "A2", "relative_intensity": null, "raman_active": true, "kinetic_energy": "O 87%"}, {"frequency_cm-1": 768, "symmetry": "B1 (∥ a)", "relative_intensity": 0, "raman_active": true, "kinetic_energy": "O 70%, B 30%"}, {"frequency_cm-1": 781, "symmetry": "B1 (∥ a)", "relative_intensity": 0, "raman_active": true, "kinetic_energy": "O 93%"}, {"frequency_cm-1": 782, "symmetry": "B2 (∥ b)", "relative_intensity": 10, "raman_active": true, "kinetic_energy": "O 85%"}, {"frequency_cm-1": 808, "symmetry": "A2", "relative_intensity": null, "raman_active": true, "kinetic_energy": "O 67%, B 33%"}, {"frequency_cm-1": 856, "symmetry": "B2 (∥ b)", "relative_intensity": 24, "raman_active": true, "kinetic_energy": "O 60%, B 40%", "motion": "stretches B–O"}, {"frequency_cm-1": 858, "symmetry": "B1 (∥ a)", "relative_intensity": 0, "raman_active": true, "kinetic_energy": "O 79%, B 21%"}, {"frequency_cm-1": 884, "symmetry": "A1 (∥ c)", "relative_intensity": 26, "raman_active": true, "kinetic_energy": "B 66%, O 34%", "motion": "stretches B–O"}, {"frequency_cm-1": 887, "symmetry": "B1 (∥ a)", "relative_intensity": 35, "raman_active": true, "kinetic_energy": "B 54%, O 46%", "motion": "stretches B–O"}, {"frequency_cm-1": 914, "symmetry": "A1 (∥ c)", "relative_intensity": 37, "raman_active": true, "kinetic_energy": "O 62%, B 38%", "motion": "stretches B–O"}, {"frequency_cm-1": 951, "symmetry": "B2 (∥ b)", "relative_intensity": 61, "raman_active": true, "kinetic_energy": "B 62%, O 38%", "motion": "stretches B–O"}, {"frequency_cm-1": 951, "symmetry": "A2", "relative_intensity": null, "raman_active": true, "kinetic_energy": "B 59%, O 41%", "motion": "stretches B–O"}, {"frequency_cm-1": 955, "symmetry": "A1 (∥ c)", "relative_intensity": 37, "raman_active": true, "kinetic_energy": "B 65%, O 34%", "motion": "stretches B–O"}, {"frequency_cm-1": 965, "symmetry": "B1 (∥ a)", "relative_intensity": 58, "raman_active": true, "kinetic_energy": "B 58%, O 42%", "motion": "stretches B–O"}, {"frequency_cm-1": 975, "symmetry": "A2", "relative_intensity": null, "raman_active": true, "kinetic_energy": "O 53%, B 47%", "motion": "stretches B–O"}, {"frequency_cm-1": 978, "symmetry": "B2 (∥ b)", "relative_intensity": 3, "raman_active": true, "kinetic_energy": "B 53%, O 47%", "motion": "stretches B–O"}, {"frequency_cm-1": 1004, "symmetry": "A1 (∥ c)", "relative_intensity": 9, "raman_active": true, "kinetic_energy": "O 71%, B 29%", "motion": "stretches B–O"}, {"frequency_cm-1": 1024, "symmetry": "B2 (∥ b)", "relative_intensity": 5, "raman_active": true, "kinetic_energy": "B 53%, O 47%", "motion": "stretches B–O"}, {"frequency_cm-1": 1064, "symmetry": "B1 (∥ a)", "relative_intensity": 1, "raman_active": true, "kinetic_energy": "B 51%, O 49%", "motion": "stretches B–O"}, {"frequency_cm-1": 1074, "symmetry": "A2", "relative_intensity": null, "raman_active": true, "kinetic_energy": "O 85%", "motion": "stretches B–O"}, {"frequency_cm-1": 1090, "symmetry": "B2 (∥ b)", "relative_intensity": 18, "raman_active": true, "kinetic_energy": "O 82%, B 18%", "motion": "stretches B–O"}, {"frequency_cm-1": 1094, "symmetry": "A1 (∥ c)", "relative_intensity": 16, "raman_active": true, "kinetic_energy": "O 72%, B 28%", "motion": "stretches B–O"}, {"frequency_cm-1": 1095, "symmetry": "B1 (∥ a)", "relative_intensity": 26, "raman_active": true, "kinetic_energy": "B 50%, O 49%", "motion": "stretches B–O"}, {"frequency_cm-1": 1135, "symmetry": "A2", "relative_intensity": null, "raman_active": true, "kinetic_energy": "B 70%, O 30%", "motion": "stretches B–O"}, {"frequency_cm-1": 1253, "symmetry": "A1 (∥ c)", "relative_intensity": 100, "raman_active": true, "kinetic_energy": "B 65%, O 35%", "motion": "stretches B–O"}, {"frequency_cm-1": 1270, "symmetry": "B2 (∥ b)", "relative_intensity": 34, "raman_active": true, "kinetic_energy": "B 66%, O 34%", "motion": "stretches B–O"}, {"frequency_cm-1": 1271, "symmetry": "B1 (∥ a)", "relative_intensity": 31, "raman_active": true, "kinetic_energy": "B 66%, O 33%", "motion": "stretches B–O"}, {"frequency_cm-1": 1282, "symmetry": "A2", "relative_intensity": null, "raman_active": true, "kinetic_energy": "B 66%, O 34%", "motion": "stretches B–O"}, {"frequency_cm-1": 1335, "symmetry": "A2", "relative_intensity": null, "raman_active": true, "kinetic_energy": "B 72%, O 28%", "motion": "stretches B–O"}, {"frequency_cm-1": 1353, "symmetry": "B1 (∥ a)", "relative_intensity": 0, "raman_active": true, "kinetic_energy": "B 74%, O 26%", "motion": "stretches B–O"}, {"frequency_cm-1": 1355, "symmetry": "B2 (∥ b)", "relative_intensity": 21, "raman_active": true, "kinetic_energy": "B 76%, O 24%", "motion": "stretches B–O"}, {"frequency_cm-1": 1364, "symmetry": "A1 (∥ c)", "relative_intensity": 0, "raman_active": true, "kinetic_energy": "B 71%, O 28%", "motion": "stretches B–O"}, {"frequency_cm-1": 1368, "symmetry": "A1 (∥ c)", "relative_intensity": 20, "raman_active": true, "kinetic_energy": "B 76%, O 24%", "motion": "stretches B–O"}, {"frequency_cm-1": 1385, "symmetry": "B2 (∥ b)", "relative_intensity": 36, "raman_active": true, "kinetic_energy": "B 78%, O 22%", "motion": "stretches B–O"}, {"frequency_cm-1": 1397, "symmetry": "B1 (∥ a)", "relative_intensity": 5, "raman_active": true, "kinetic_energy": "B 71%, O 28%", "motion": "stretches B–O"}, {"frequency_cm-1": 1410, "symmetry": "A2", "relative_intensity": null, "raman_active": true, "kinetic_energy": "B 76%, O 24%", "motion": "stretches B–O"}, {"frequency_cm-1": 1420, "symmetry": "A1 (∥ c)", "relative_intensity": 0, "raman_active": true, "kinetic_energy": "B 79%, O 21%", "motion": "stretches B–O"}, {"frequency_cm-1": 1497, "symmetry": "B2 (∥ b)", "relative_intensity": 44, "raman_active": true, "kinetic_energy": "B 69%, O 30%", "motion": "stretches B–O"}, {"frequency_cm-1": 1508, "symmetry": "A2", "relative_intensity": null, "raman_active": true, "kinetic_energy": "B 72%, O 28%", "motion": "stretches B–O"}, {"frequency_cm-1": 1512, "symmetry": "B1 (∥ a)", "relative_intensity": 35, "raman_active": true, "kinetic_energy": "B 68%, O 32%", "motion": "stretches B–O"}]}, "ground_state": {"method": "r²SCAN", "program": "dft", "energy_above_hull_meV_per_atom": 0, "magnetic_order": "none"}, "notes_on_the_results": {"notes": ["The Born charges, as means over directions and each element's atoms, are 1.14 for Li, 2.23 for B and −1.57 for O. A line's dipole needn't follow from the mean Born charges, since their principal values run from 1.05 to 3.01 for B and from −2.74 to −0.74 for O."]}, "run_times": {"this_property": ["r²SCAN DFPT Γ-point phonons, permittivity and Born charges with their ground state (36 atoms, 45 k-points, further k-points of its own for the field's response): 68 s on 16 vCPUs (AMD EPYC)."]}}